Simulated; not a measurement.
{"formula": "YZrPt2", "space_group": "P2_1/m", "property": "plasma frequency and Fermi velocity", "method": {"name": "r²SCAN", "program": "The DFT code and BoltzTraP2 26.3.1", "known_error": "In our tests on 28 metals, its plasma frequencies missed the measured ones by 13% in the median and were mostly too high, most of all in the magnets Fe and FeSn, at 1.7 and 2.6 times the measured."}, "notes": ["BoltzTraP2 interpolated the bands from 2478 irreducible k-points. The sums over the Fermi surface are at 300 K, without spin–orbit coupling. The plasma frequency is Drude's, unscreened. All electrons are taken to have one mean free path λ, which isn't calculated. Correlations that make electrons heavier are left out."], "structure": {"cell": {"a": 5.476, "b": 4.404, "c": 7.223, "beta": 108.73}, "sites": [["Y", "2e", 0.2253, 0.25, 0.4297], ["Zr", "2e", 0.2148, 0.25, 0.9326], ["Pt", "2e", 0.6713, 0.25, 0.2665], ["Pt", "2e", 0.6892, 0.25, 0.8209]], "relaxed_in": "r²SCAN", "starting_structure": "a calculated one from the Alexandria database"}, "values": {"plasma_frequency_eV": 3.46, "rms_fermi_velocity_1e5_m_per_s": 3.61, "resistivity_times_mean_free_path_1e-16_ohm_m2": 16.5, "lowest_plasma_frequency_eV": 3.2, "highest_plasma_frequency_eV": 3.6, "resistivity_times_mean_free_path_along_best_axis_1e-16_ohm_m2": 15.6, "resistivity_times_mean_free_path_along_worst_axis_1e-16_ohm_m2": 17.6}, "ground_state": {"method": "r²SCAN", "program": "dft", "energy_above_hull_meV_per_atom": 21, "magnetic_order": "none"}, "notes_on_the_results": {"notes": ["The plasma frequency is 3.60 eV along b, 3.56 at 15° from a and 3.20 at 15° from the normal to the ab plane, with a root mean square of 3.46. On their own k-mesh, these sums have 0.72 states per eV and atom at the Fermi level.", "The resistivity times λ is 15.6 × 10⁻¹⁶ Ω m² at 9° from [10−1], 16.2 along b and 17.6 at 7° from [101], with a harmonic mean of 16.5."]}, "run_times": {"this_property": ["r²SCAN single point with band energies, 8 runs (8 atoms, 270 k-points): from 11 s (bands at 140 k-points) to 24 s (bands at 1,239 k-points) on 16 vCPUs (AMD EPYC), summing to 2.2 min.", "BoltzTraP2, band interpolation and Boltzmann transport, 4 runs (8 atoms, 5 bands): from 3 s (140 irreducible k-points) to 32 s (2,478 irreducible k-points) on 4 vCPUs (AMD EPYC), summing to 45 s.", "Together these used 38 vCPU-minutes."]}}